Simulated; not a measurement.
{"formula": "Mg(NO3)2·2H2O", "space_group": "P2_1/c", "property": "band gap", "method": {"name": "HSE06, without phonons or spin–orbit coupling, but for the values that name the coupling", "program": "dft"}, "notes": ["The nitrate ion also absorbs light near 4.1 eV, by an excitation within the ion, which a band gap leaves out (in water at 303 nm: Holliman et al., 2017, Sci. Rep. 7, 11105)."], "values": {"band_gap_eV": 5.55, "gap_type": "direct", "valence_top_at": "Γ", "conduction_bottom_at": "Γ", "least_direct_gap_eV": 5.55, "band_gap_with_spin_orbit_eV": 5.55}, "structure": {"cell": {"a": 5.682, "b": 5.862, "c": 8.504, "beta": 91.21}, "sites": [["Mg", "2a", 0, 0, 0], ["N", "4e", 0.2508, 0.1543, 0.3025], ["H", "4e", 0.3261, 0.7003, 0.0971], ["H", "4e", 0.3963, 0.7009, 0.4384], ["O", "4e", 0.0605, 0.1144, 0.2311], ["O", "4e", 0.2592, 0.7409, 0.4988], ["O", "4e", 0.2481, 0.2314, 0.9275], ["O", "4e", 0.4413, 0.0825, 0.2537]], "relaxed_in": "r²SCAN+rVV10", "starting_structure": "a calculated one from the Materials Project"}, "ground_state": {"method": "r²SCAN+rVV10", "program": "dft", "energy_above_hull_meV_per_atom": 0, "band_gap_eV": 4.03, "magnetic_order": "none"}, "notes_on_the_results": {"notes": ["Spin–orbit coupling doesn't change the gap in r²SCAN on this structure, and so is taken not to change HSE06's."], "on_the_method": {"known_error": "In our tests on crystals other than halides to which it gave 4 to 6 eV, HSE06 missed 14 measured band gaps by 0.4 eV on average, nearly always too narrow, and 28 edges of absorption by as much, either way."}}, "run_times": {"this_property": ["HSE06 single point with band energies (30 atoms, 24 k-points, bands at 4 k-points): 20 s on 16 vCPUs (AMD EPYC).", "r²SCAN single point (30 atoms, 36 k-points): 12 s on 4 vCPUs (AMD EPYC).", "r²SCAN single point (30 atoms, 150 k-points): 9 s on 16 vCPUs (AMD EPYC).", "r²SCAN single point with band energies (30 atoms, 36 k-points, bands at 96 k-points): 10 s on 16 vCPUs (AMD EPYC).", "r²SCAN single point with band energies (30 atoms, 36 k-points, bands at 5 k-points): 12 s on 4 vCPUs (AMD EPYC).", "r²SCAN+SOC single point with band energies (30 atoms, 36 k-points, with a search for the band edges over many further k-points): 14 s on 16 vCPUs (AMD EPYC).", "Together these used 16 vCPU-minutes.", "Of these, the runs added for a study of the band edges with spin–orbit coupling (methods run: r²SCAN, r²SCAN+SOC) used 10 vCPU-minutes.", "A calculation may also rest on runs that weren't added for it."]}}